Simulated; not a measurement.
{"formula": "Cs3Re2OCl10", "space_group": "I4/mmm", "property": "orbital make-up of the electronic states", "method": {"name": "r²SCAN+rVV10, with Löwdin's projections of the states", "program": "our DFT code", "known_error": "In our tests on 61 crystals, our DFT code and VASP agreed within 0.05 eV on a centre and 1 point on a share nine times in ten, but another choice of orbitals often changes a share by 10 to 60% of itself, and typically moves a centre by 0.1 eV, or by 0.3 for an early metal's d and 0.7 for a metal's p."}, "notes": ["Our DFT code projects the states on free atoms' orbitals, made orthogonal by Löwdin's method, and our own script averages over energy, so counts and shares are approximate.", "A shell's centre is the mean energy of the middle 80% of its filled states, over all its element's atoms, and its marks are the means around their 10% and 90% points. Its count includes its share of the bonds, so a formally empty shell has one too.", "What a shell has below the lowest energy that is counted, as in the 2s bands of N, O and F, is left out, so its count can be short.", "Energies are from the valence-band top, and states are counted down to −12 eV, or −17 for Cs 5p. A shell may have gaps between its marks, so its centre is a mean and needn't be a level. Weight in a distant band can pull a mark far out, and the centre too.", "The shares of the highest filled and the lowest empty state are means over any states that are degenerate with them. Those within 0.3 eV can differ, since a flatter band nearby can outweigh that state.", "The rest of the states lies in shells that aren't named, such as most elements' outer s, or in no orbital, as between the atoms. Most metals' empty p shells aren't projected on, so their neighbours' counts and shares take in part of that weight.", "The empty d shell of Cs isn't projected on, so the other atoms' shares take in part of that weight.", "These states are calculated without spin–orbit coupling, which would split Cs 5p and Re 5d.", "The remaining notes are on the crystal's structure and ground state.", "Without a U, the gap in r²SCAN+rVV10 of a compound with moments on an open d shell can be several times too narrow.", "The magnetic orders were compared without spin–orbit coupling, which is strong on Re, and can change which is lowest.", "r²SCAN+rVV10 can choose the wrong magnetic order, or give one to a crystal that really has none."], "caution": "The crystal's structure or ground state is in some doubt; see the notes after the results.", "structure": {"cell": {"a": 7.38, "c": 17.305}, "sites": [["Cs", "2a", 0, 0, 0], ["Cs", "4d", 0, 0.5, 0.25], ["Re", "4e", 0, 0, 0.3938], ["O", "2b", 0, 0, 0.5], ["Cl", "4e", 0, 0, 0.2555], ["Cl", "16m", 0.2257, 0.2257, 0.3891]], "relaxed_in": "r²SCAN+rVV10", "starting_structure": "a measured one from the Crystallography Open Database"}, "values": {"filled_shells": {"Cs 5p": {"electrons_per_atom": 6.0, "centre_eV": -7.31, "lower_mark_eV": -7.6, "upper_mark_eV": -6.6}, "Re 5d": {"electrons_per_atom": 4.8, "centre_eV": -3.67, "lower_mark_eV": -6.5, "upper_mark_eV": -0.3}, "O 2p": {"electrons_per_atom": 4.6, "centre_eV": -5.84, "lower_mark_eV": -8.1, "upper_mark_eV": -2.6}, "Cl 3p": {"electrons_per_atom": 5.5, "centre_eV": -3.0, "lower_mark_eV": -5.0, "upper_mark_eV": -1.7}}, "shares_within_0.3_eV_of_the_valence_band_top_percent": {"Re 5d": 59, "Cl 3p": 34, "O 2p": 6, "the rest": 2}, "shares_within_0.3_eV_of_the_conduction_band_bottom_percent": {"Re 5d": 66, "Cl 3p": 26, "O 2p": 5, "the rest": 2}, "shares_of_the_highest_filled_state_percent": {"Re 5d": 58, "Cl 3p": 33, "O 2p": 8, "the rest": 2}, "shares_of_the_lowest_empty_state_percent": {"Re 5d": 67, "Cl 3p": 25, "O 2p": 5, "the rest": 3}}, "ground_state": {"method": "r²SCAN+rVV10", "program": "our DFT code", "energy_above_hull_meV_per_atom": 45, "magnetic_order": "antiferromagnetic"}, "notes_on_the_results": {"notes": ["The highest energy at which Cs 5p holds most of the states is −7.13 eV, and the next band begins 0.90 eV above that.", "The remaining notes are on the crystal's structure and ground state.", "A distortion to a lower symmetry shifts atoms by up to 0.03 Å, which is averaged out in the structure that is given.", "The ground state's band edges weren't searched for again with spin–orbit coupling, so its gap with that may be too wide."]}, "run_times": {"this_property": ["Our DFT code, r²SCAN+rVV10 single point with density of states (32 atoms, 48 k-points, 294-point k-mesh for the density of states, spin-polarised): 5.6 min on 16 vCPUs (AMD EPYC)."]}}